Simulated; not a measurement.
{"formula": "Fe2AlGe", "space_group": "P4/mmm", "property": "Bader charges", "method": {"name": "r²SCAN, with Bader's analysis of the density", "program": "our DFT code", "known_error": "In our tests on over 100 crystals, our DFT code's and VASP's mean charges of an element differed by 0.01 e in the median, and by about 0.3 e at most, in perchlorates, where our DFT code's match a calculation with all the electrons."}, "notes": ["A Bader charge is not an oxidation state: in a salt it's usually smaller, and in an alloy it also counts how the atoms share the space.", "Our own script averages the atoms' charges, and gives any maximum of the density on a bond between two like atoms of a non-metal or metalloid to those atoms.", "Electrons between the atoms, as in an electride, count as an atom's unless the density has a maximum there.", "The remaining notes are on the crystal's structure and ground state.", "r²SCAN puts the magnetic metals Cr, Fe and Co too low in energy beside many of their compounds, so one that has been made can seem unstable, most of all where that element is among its competing phases.", "r²SCAN can give a metal moments that are too large, or that the real one lacks, and can choose the wrong order."], "caution": "The crystal's structure or ground state is in some doubt; see the notes after the results.", "values": {"mean_charges_e": {"Fe": -0.72, "Al": 1.66, "Ge": -0.23}, "mean_basin_volumes_Å3": {"Fe": 14.3, "Al": 6.7, "Ge": 13.8}}, "structure": {"cell": {"a": 2.906, "c": 5.817}, "sites": [["Fe", "2g", 0, 0, 0.2598], ["Al", "1c", 0.5, 0.5, 0], ["Ge", "1d", 0.5, 0.5, 0.5]], "relaxed_in": "r²SCAN", "starting_structure": "a calculated one from the Alexandria database"}, "ground_state": {"method": "r²SCAN", "program": "our DFT code", "energy_above_hull_meV_per_atom": 191, "magnetic_order": "antiferromagnetic"}, "notes_on_the_results": {"notes": ["The remaining notes are on the crystal's structure and ground state.", "In its magnetic order, a distortion strains the crystal by up to 1.3%, which is averaged out in the structure that is given."]}, "run_times": {"this_property": ["Our DFT code, r²SCAN single point with Bader charges (8 atoms, 2,304 k-points, spin-polarised): 93 s on 16 vCPUs (AMD EPYC)."]}}